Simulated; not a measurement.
{"formula": "La2Bi2Ti3O12", "space_group": "Fmm2", "property": "second-order optical susceptibility", "method": {"name": "r²SCAN perturbation theory to third order, for the electrons at low frequency with the ions held", "program": "The DFT code, with our own scripts for the figures over directions", "known_error": "In our tests on 17 crystals with gaps over 1.5 eV in r²SCAN, a main entry was typically 15% from the one measured with infrared light and at worst 3 times it, in NaNO₂, and small entries were far rougher."}, "notes": ["The response has local fields but no excitons, and keeps r²SCAN's own gap, which is about 2.6 eV on its k-mesh, though a mesh can miss the band edges.", "d is half of χ⁽²⁾, in Voigt's notation with x, y and z along a, b and c. Symmetry, and Kleinman's at low frequency, gives the entries that aren't listed, and all change sign in the inverted crystal.", "A powder's d is Kurtz and Perry's root mean square over orientations, which ignores phase matching. The largest d is a size, without its sign.", "Miller's ratio is the powder's d over the cube of the mean linear susceptibility.", "Where a cation has a lone pair, as Pb, Bi and Sn can, r²SCAN can greatly overstate the polar distortion, as it did in PbTiO₃ and Sn₂P₂S₆.", "The tests that give the known error had no compound of Bi.", "The values leave out spin–orbit coupling."], "structure": {"cell": {"a": 5.429, "b": 33.075, "c": 5.439}, "sites": [["La", "8c", 0, 0.0651, 0], ["Bi", "8c", 0, 0.2115, 0.0832], ["Ti", "4a", 0, 0, 0.4989], ["Ti", "8c", 0, 0.1274, 0.5019], ["O", "8b", 0.25, 0.25, 0.2968], ["O", "8c", 0, 0.0583, 0.4973], ["O", "8c", 0, 0.181, 0.4877], ["O", "8d", 0.2509, 0, 0.7464], ["O", "16e", 0.2497, 0.115, 0.2479]], "relaxed_in": "r²SCAN", "starting_structure": "a calculated one from the Alexandria database"}, "values": {"powder_d_pm_per_V": 2.26, "largest_d_with_pump_and_harmonic_polarised_alike_pm_per_V": 3.8, "light_polarised_for_that_d": "at θ = 41° from z and φ = 0° from x", "d_pm_per_V": {"d33": -3.09, "d31": -2.54, "d32": 0.76}, "refractive_indices_for_light_polarised": {"along a": 2.408, "along b": 2.357, "along c": 2.414}, "miller_ratio_pm_per_V": 0.021}, "ground_state": {"method": "r²SCAN", "program": "dft", "energy_above_hull_meV_per_atom": 0, "magnetic_order": "none"}, "notes_on_the_results": {"notes": ["The remaining notes are on the crystal's structure and ground state.", "Without spin–orbit coupling, a wide gap in r²SCAN of an oxide of Bi is typically within about 10% of the measured edge of absorption."]}, "run_times": {"this_property": ["r²SCAN DFPT Raman tensors and χ⁽²⁾ with their ground state (19 atoms, 49 k-points, further k-points of its own for the field's response): 4.8 min on 16 vCPUs (Intel Xeon)."]}}